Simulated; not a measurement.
{"formula": "Ba5Al9", "space_group": "R-3m", "property": "relaxed structure and formation energy", "method": {"name": "r²SCAN", "program": "dft", "known_error": "On alloys and other crystals with few anions or none in our tests, it missed measured formation enthalpies by 0.05 eV per atom and volumes by 1.5% on average. Its competing phases and elements may have used any of our builds. Put on one zero, their energies agreed within 0.13 meV per atom in nine of ten, but about one magnetic run in fifty ended in another state."}, "notes": ["A learned potential took the relaxation's first steps, and DFT finished it. No distortion of lower symmetry was looked for, except any that an order of spins or orbitals brings, so the crystal may be unstable against one.", "The hull is built from a list of measured and predicted phases of these elements, in the same method. Most of those were relaxed by a learned potential and then loosely by DFT, which in a few left the potential's cell as it was.", "The states at the Fermi level are averaged over about 0.1 eV.", "A label such as Ba1 counts that element's sites, in the structure's order.", "The formation energy is relative to bcc Ba and fcc Al.", "Our list of phases has no other structure of this formula, so none was compared."], "structure": {"cell": {"a": 6.065, "c": 36.855}, "sites": [["Ba", "3a", 0, 0, 0], ["Ba", "6c", 0, 0, 0.1831], ["Ba", "6c", 0, 0, 0.2825], ["Al", "3b", 0, 0, 0.5], ["Al", "6c", 0, 0, 0.3797], ["Al", "18h", 0.1629, 0.8371, 0.1011]], "relaxed_in": "r²SCAN", "before_relaxation": {"source": "a calculated one, made by putting other elements into a structure from the Materials Project or the Crystallography Open Database and relaxing it with the learned potential PET-OMat", "space_group": "R-3m", "cell": {"a": 6.078, "c": 36.805}, "sites": [["Ba", "3a", 0, 0, 0], ["Ba", "6c", 0, 0, 0.183], ["Ba", "6c", 0, 0, 0.2827], ["Al", "3b", 0, 0, 0.5], ["Al", "6c", 0, 0, 0.3794], ["Al", "18h", 0.162, 0.838, 0.1009]]}}, "values": {"formation_energy_eV_per_atom": -0.277, "energy_above_hull_meV_per_atom": 21, "cohesive_energy_eV_per_atom": 3.31, "band_gap_eV": 0.0, "states_at_fermi_level_per_eV_per_atom": 0.35, "unenhanced_sommerfeld_coefficient_mJ_per_K2_per_mol_of_atoms": 0.82, "density_g_per_cm3": 3.94, "volume_Å3_per_atom": 27.95, "magnetic_order": "none", "dimensions_of_bonding": 3, "is_polar": false, "nearest_neighbours_Å": {"Al–Al": 2.7, "Ba–Al": 3.47}, "neighbours": {"Ba1": "12 Al (6 at 3.90 and 6 at 4.10 Å) and 6 Ba at 3.97 Å", "Ba2": "12 Al (3 at 3.47, 6 at 3.53 and 3 at 3.55 Å) and 4 Ba (1 at 3.66 and 3 at 3.70 Å)", "Ba3": "10 Al (3 at 3.51, 6 at 3.55 and 1 at 3.58 Å) and 4 Ba (1 at 3.66 and 3 at 3.97 Å)", "Al1": "6 Al at 3.01 Å and 6 Ba at 3.55 Å [icosahedron]", "Al2": "3 Al at 2.70 Å and 7 Ba (3 at 3.51, 1 at 3.58 and 3 at 3.90 Å)", "Al3": "6 Al at 2.70 to 3.10 Å and 6 Ba (5 at 3.47 to 3.55 and 1 at 4.10 Å) [icosahedron]"}, "lowest_mixture_of_other_formulas": [{"formula": "Ba21Al40", "space_group": "P31m", "share_of_atoms": 0.809, "formation_energy_eV_per_atom": -0.298, "structure_is_from": "the Materials Project"}, {"formula": "Ba7Al10", "space_group": "R-3m", "share_of_atoms": 0.191, "formation_energy_eV_per_atom": -0.299, "structure_is_from": "the Materials Project"}], "energy_above_that_mixture_meV_per_atom": 21}, "notes_on_the_results": {"notes": ["The relaxed crystal is itself among the listed phases, one built by analogy with a form of Sr₅Al₉.", "No moments survive from a start with parallel spins."]}, "run_times": {"relaxation_and_ground_state": ["The learned potential PET-MAD, first guess at the structure, which DFT may not use (14 atoms): 14 s on 4 vCPUs (AMD EPYC).", "r²SCAN single point, 3 runs (14 atoms): from 7 s (100 k-points, light settings) to 16 s (32 k-points, spin-polarised) on 4 vCPUs (AMD EPYC), summing to 35 s.", "r²SCAN single point (14 atoms, 256 k-points): 6 s on 16 vCPUs (AMD EPYC).", "r²SCAN relaxation (14 atoms, 100 k-points, 5 steps): 9 s on 16 vCPUs (AMD EPYC).", "r²SCAN single point with band energies (14 atoms, 196 k-points, bands at 80 k-points): 17 s on 16 vCPUs (AMD EPYC).", "Together these used 12 vCPU-minutes."]}}